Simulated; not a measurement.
{"formula": "Nb5Ru6Au", "space_group": "Immm", "property": "Bader charges", "method": {"name": "r²SCAN, with Bader's analysis of the density", "program": "our DFT code", "known_error": "In our tests on over 100 crystals, our DFT code's and VASP's mean charges of an element differed by 0.01 e in the median, and by about 0.3 e at most, in perchlorates, where our DFT code's match a calculation with all the electrons."}, "notes": ["Sites are numbered by element in the order of the structure's list, and are given only where an element's atoms differ by 0.05 e or more.", "A Bader charge is not an oxidation state: in a salt it's usually smaller, and in an alloy it also counts how the atoms share the space.", "Our own script averages the atoms' charges, and gives any maximum of the density on a bond between two like atoms of a non-metal or metalloid to those atoms.", "Electrons between the atoms, as in an electride, count as an atom's unless the density has a maximum there.", "The values leave out spin–orbit coupling."], "values": {"mean_charges_e": {"Nb": 1.26, "Ru": -0.92, "Au": -0.79}, "charges_of_unlike_sites_e": {"Ru1": -0.85, "Ru2": -0.95}, "mean_basin_volumes_Å3": {"Nb": 12.8, "Ru": 17.6, "Au": 18.7}}, "structure": {"cell": {"a": 4.359, "b": 6.723, "c": 12.879}, "sites": [["Nb", "2a", 0, 0, 0], ["Nb", "4i", 0, 0, 0.3511], ["Nb", "4j", 0.5, 0, 0.1769], ["Ru", "4h", 0, 0.2778, 0.5], ["Ru", "8l", 0, 0.2294, 0.1711], ["Au", "2d", 0.5, 0, 0.5]], "relaxed_in": "r²SCAN", "starting_structure": "a calculated one from the Alexandria database"}, "ground_state": {"method": "r²SCAN", "program": "our DFT code", "energy_above_hull_meV_per_atom": 47, "magnetic_order": "none"}, "run_times": {"this_property": ["Our DFT code, r²SCAN single point with Bader charges (12 atoms, 480 k-points): 14 s on 16 vCPUs (AMD EPYC)."]}}